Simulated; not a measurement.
{"formula": "K2Mn3I8", "space_group": "C2/m", "property": "altermagnetism and spin splitting", "method": {"name": "r²SCAN+U+rVV10 (U = 1.7 eV on Mn)", "program": "dft", "known_error": "Its classing of a given order agreed with a second analysis for all 137 antiferromagnets in our tests, so it is as sure as the calculated order and structure."}, "notes": ["The values leave out spin–orbit coupling.", "The remaining notes are on the crystal's structure and ground state.", "In our tests on five chlorides and bromides, the gap in r²SCAN with a U was up to 1.5 eV too narrow.", "With spin–orbit coupling a gap in r²SCAN+U+rVV10 is usually too narrow, so it needn't be nearer the real one than the gap without.", "r²SCAN+U+rVV10 can choose the wrong magnetic order, or give one to a crystal that really has none."], "caution": "The crystal's structure or ground state is in some doubt; see the notes after the results.", "values": {"is_altermagnet": false, "largest_spin_moment_within_a_sphere_μB": 4.62}, "structure": {"cell": {"a": 16.816, "b": 8.496, "c": 7.419, "beta": 107.25}, "sites": [["K", "4i", 0.257, 0, 0.8332], ["Mn", "2a", 0, 0, 0], ["Mn", "4h", 0, 0.2596, 0.5], ["I", "4i", 0.1021, 0, 0.3992], ["I", "4i", 0.3905, 0, 0.5602], ["I", "8j", 0.099, 0.2413, 0.8948]], "relaxed_in": "r²SCAN+U+rVV10 (U = 1.7 eV on Mn)", "starting_structure": "a calculated one from the Alexandria database"}, "ground_state": {"method": "r²SCAN+U+rVV10", "program": "dft", "energy_above_hull_meV_per_atom": 40, "magnetic_order": "antiferromagnetic"}, "notes_on_the_results": {"notes": ["In the calculated order, spins are opposed in all of the Mn2–Mn2 pairs at 4.08 Å and in none of the Mn1–Mn2 pairs at 4.32 Å. An element's sites are numbered as they come in the structure. The real crystal's pattern can be another.", "It isn't an altermagnet, since a translation takes one spin's atoms to the other's, which makes the two spins' bands the same at every k-point. None of the orders that were searched is one.", "The remaining notes are on the crystal's structure and ground state.", "The ground state's band edges weren't searched for again with spin–orbit coupling, so its gap with that may be too wide."]}}